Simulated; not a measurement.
{"formula": "FrAs2", "space_group": "C2/m", "property": "refractive index and optical absorption", "method": {"name": "r²SCAN+rVV10 by independent particles, moved to HSE06's gap, without excitons, local fields, phonons or spin–orbit coupling", "program": "dft", "known_error": "In our tests on 54 crystals with direct gaps over 1.2 eV, it missed the refractive index measured below the gap by 3% on average, while Abbe numbers were about a quarter too high, and absorption near the edge was often only half the measured."}, "notes": ["Coordinates of k are in the reciprocal axes of the conventional cell.", "The remaining notes are on the crystal's structure and ground state.", "Nearly all the compounds of Fr from which the hull is built are copies of like elements' compounds, so a missing competing phase is likelier than usual."], "caution": "Some of these results are doubtful; see the notes after them.", "values": {"refractive_index_at_long_wavelengths": 2.78, "electronic_permittivity": 7.7, "refractive_index_at_589_nm": 3.32, "refractive_index_at_589_nm_by_polarisation": {"at 5° from a": 2.76, "nearly perpendicular to the ab plane": 3.57, "along b": 3.59}, "birefringence_at_long_wavelengths": 0.57, "birefringence_at_589_nm": 0.831, "abbe_number": null, "onset_of_direct_absorption_at_1_per_μm_eV": 1.5, "onset_above_band_gap_eV": 0.51, "onset_of_direct_absorption_at_10_per_μm_eV": 2.25, "direct_absorption_at_589_nm_per_μm": 7.4, "efficiency_of_an_ideal_solar_cell_0.5_μm_thick_by_direct_absorption_percent": 18.7}, "structure": {"cell": {"a": 14.16, "b": 3.746, "c": 8.238, "beta": 108.1}, "sites": [["Fr", "4i", 0.1657, 0, 0.2023], ["As", "4i", 0.0834, 0, 0.6076], ["As", "4i", 0.4373, 0, 0.2112]], "relaxed_in": "r²SCAN+rVV10", "starting_structure": "a guess, made by putting other elements into another crystal's structure, with its cell estimated from like compounds, by learned potentials and a fit to DFT's volumes"}, "ground_state": {"method": "r²SCAN+rVV10", "program": "dft", "energy_above_hull_meV_per_atom": 37, "magnetic_order": "none"}, "notes_on_the_results": {"notes": ["Every transition is moved up by 0.39 eV, which makes the least direct gap 1.34 eV, as in HSE06. The band gap in HSE06 is 0.99 eV, and without phonons nothing is absorbed between the two.", "The transition across r²SCAN+rVV10's least direct gap, at a point near k = (0.63, 0, 0), is weak: its Kane energy 2|p|²/m is 0.04 eV, as a mean over polarisations. The first transition at that point whose mean Kane energy is 1 eV or more lies 1.86 eV higher.", "Some polarisation reaches 1 per μm at 1.40 eV, and at 1.75 eV all of them do, a spread of 0.35 eV. The first polarisation lies along b and the last at 26° from c, 90° apart.", "Up to 8 eV, the mean ε₂, smoothed by 0.1 eV, has peaks of 9.2 at 3.8 eV, 10 at 4.5 eV and 7.6 at 5.7 eV.", "Light of 589 nm lies above the direct gap, so the index there is the real part of a complex one, which we haven't tested and which can change fast with the wavelength. The mean index rises by 0.3357 from 656 to 486 nm, for an Abbe number of 6.9, which doesn't count, since the crystal absorbs at or near those wavelengths.", "Sunlight (AM1.5G) offers 49.0 mA/cm² above the band gap of 0.99 eV, of which a film 500 nm thick on a mirror, with no reflection at its front, absorbs 29.7 by direct transitions. With only the radiative loss of a perfect absorber with that gap, a film's efficiency would be 18.7%. With so indirect a gap a real film also absorbs with a phonon's help, as silicon does, and could be far more efficient.", "The onsets share the error of HSE06's gap. In our tests on 27 semiconductors to which it gave under 1 eV, HSE06 missed the measured gap by 0.2 eV on average.", "The remaining notes are on the crystal's structure and ground state.", "At its size, the gap in r²SCAN+rVV10 is typically 20 to 40% too narrow, by our tests, and can be under half the real one."]}, "run_times": {"this_property": ["HSE06 single point with band energies (6 atoms, 80 k-points, bands at 5 k-points): 31 s on 16 vCPUs (Intel Xeon).", "r²SCAN+rVV10 single point with independent-particle optics, 2 runs (6 atoms, 200 k-points): 57 s (1 k-point for the optics, 11 empty bands) and 15 min (37 empty bands, k·p interpolation between the k-points) on 4 vCPUs (Intel Xeon).", "Together these used 73 vCPU-minutes."]}}